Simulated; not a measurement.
{"series": "The resistivity of foreign atoms on the Ti site of TiSi", "what_changes": "the foreign element", "about": "These values are gathered from the members' own records, and the series may have further members that aren't given here. A pair of members is compared in the methods that have both. The methods disagree on it if two put it in opposite orders, each by more than any stated margin, and it's otherwise too close to tell if one is within that margin. Signs are counted likewise. A percentage is null where the mean size is within the margin. Agreement between methods doesn't show that they're right.", "quantities": [{"quantity": "the added resistivity in the dilute limit, in µΩ·cm per at.%, as a mean over directions", "methods_and_checks": ["The cold residual resistivity of a lone relaxed defect, by plane-wave PAW DFT, with no spin–orbit coupling. This method passed its lab check on elemental metals. The main method differed from the measured residual resistivities of 67 solutes and vacancies, in 12 elemental metals, by 30% on average, where our limit for passing is 35%. The 6 vacancies were off by a factor of 1.6 on average (5 too high), and the 12 solutes in cobalt by a factor of 1.6 on average (11 too low). The worst was a magnetic solute, too low by a factor of 4.9 in r²SCAN, but within a quarter in three other functionals. The main method differed from 6 less certain values, among them Ru's only two, by a factor of 2.3 on average. We found no measurement for Rh, Ir or a compound."], "members": [{"member": "H bound to a vacancy on the Ti site", "note": "Defects add very much in this crystal, as they do in semimetals. The value is only the slope at vanishing concentration, with the pure, cold crystal's Fermi level. A whole at.% would shift and blur the bands, and may add far less, as it may at room temperature.", "r²SCAN": 97.9, "PBEsol": 91.3, "RPBE": 94.4, "LAK": 101.0}, {"member": "B bound to a vacancy on the Ti site", "note": "Defects add very much in this crystal, as they do in semimetals. The value is only the slope at vanishing concentration, with the pure, cold crystal's Fermi level. A whole at.% would shift and blur the bands, and may add far less, as it may at room temperature. In r²SCAN it's only metastable, since the same atoms are 0.21 eV lower as a pair: B near the Ti site, with its atom gone and one or more others displaced.", "r²SCAN": 58.2, "PBEsol": 56.3, "RPBE": 58.0, "LAK": 59.4}, {"member": "C bound to a vacancy on the Ti site", "note": "Defects add very much in this crystal, as they do in semimetals. The value is only the slope at vanishing concentration, with the pure, cold crystal's Fermi level. A whole at.% would shift and blur the bands, and may add far less, as it may at room temperature. In r²SCAN it's only metastable, since the same atoms are 0.27 eV lower as a pair: C in a hole 2.9 Å from a vacancy on the Ti site.", "r²SCAN": 87.8, "PBEsol": 83.4, "RPBE": 86.1, "LAK": 88.4}, {"member": "N bound to a vacancy on the Ti site", "note": "Defects add very much in this crystal, as they do in semimetals. The value is only the slope at vanishing concentration, with the pure, cold crystal's Fermi level. A whole at.% would shift and blur the bands, and may add far less, as it may at room temperature.", "r²SCAN": 120.0, "PBEsol": 110.0, "RPBE": 115.0, "LAK": 123.0}, {"member": "O bound to a vacancy on the Ti site", "note": "Defects add very much in this crystal, as they do in semimetals. The value is only the slope at vanishing concentration, with the pure, cold crystal's Fermi level. A whole at.% would shift and blur the bands, and may add far less, as it may at room temperature.", "r²SCAN": 117.0, "PBEsol": 108.0, "RPBE": 112.0, "LAK": 119.0}, {"member": "F bound to a vacancy on the Ti site", "note": "Defects add very much in this crystal, as they do in semimetals. The value is only the slope at vanishing concentration, with the pure, cold crystal's Fermi level. A whole at.% would shift and blur the bands, and may add far less, as it may at room temperature. Another form lies within 0.04 eV, and may be the real one.", "r²SCAN": 97.0, "PBEsol": 94.4, "RPBE": 97.9, "LAK": 101.0}, {"member": "Al", "note": "Defects add very much in this crystal, as they do in semimetals. The value is only the slope at vanishing concentration, with the pure, cold crystal's Fermi level. A whole at.% would shift and blur the bands, and may add far less, as it may at room temperature.", "r²SCAN": 49.3, "PBEsol": 47.6, "RPBE": 48.9, "LAK": 49.0}, {"member": "P bound to a vacancy on the Ti site", "note": "Defects add very much in this crystal, as they do in semimetals. The value is only the slope at vanishing concentration, with the pure, cold crystal's Fermi level. A whole at.% would shift and blur the bands, and may add far less, as it may at room temperature. In r²SCAN it's only metastable, since the same atoms are 0.11 eV lower as a pair: P on one of Si's sites, near Si on the Ti site.", "r²SCAN": 42.7, "PBEsol": 41.6, "RPBE": 41.6, "LAK": 42.6}, {"member": "Co", "note": "Defects add very much in this crystal, as they do in semimetals. The value is only the slope at vanishing concentration, with the pure, cold crystal's Fermi level. A whole at.% would shift and blur the bands, and may add far less, as it may at room temperature. It has a moment only in r²SCAN, and r²SCAN tends to overstate metals' moments.", "r²SCAN": 133.0, "PBEsol": 188.0, "RPBE": 200.0}, {"member": "Ni", "note": "Defects add very much in this crystal, as they do in semimetals. The value is only the slope at vanishing concentration, with the pure, cold crystal's Fermi level. A whole at.% would shift and blur the bands, and may add far less, as it may at room temperature.", "r²SCAN": 164.0, "PBEsol": 151.0, "RPBE": 157.0, "LAK": 164.0}, {"member": "Cu", "note": "Defects add very much in this crystal, as they do in semimetals. The value is only the slope at vanishing concentration, with the pure, cold crystal's Fermi level. A whole at.% would shift and blur the bands, and may add far less, as it may at room temperature.", "r²SCAN": 120.0, "PBEsol": 111.0, "RPBE": 114.0, "LAK": 122.0}, {"member": "Ge", "note": "Defects add very much in this crystal, as they do in semimetals. The value is only the slope at vanishing concentration, with the pure, cold crystal's Fermi level. A whole at.% would shift and blur the bands, and may add far less, as it may at room temperature.", "r²SCAN": 71.9, "PBEsol": 67.6, "RPBE": 64.3, "LAK": 73.1}, {"member": "W", "note": "Defects add very much in this crystal, as they do in semimetals. The value is only the slope at vanishing concentration, with the pure, cold crystal's Fermi level. A whole at.% would shift and blur the bands, and may add far less, as it may at room temperature.", "r²SCAN": 24.3, "PBEsol": 22.1, "RPBE": 23.5, "LAK": 25.3}, {"member": "Pt", "note": "Defects add very much in this crystal, as they do in semimetals. The value is only the slope at vanishing concentration, with the pure, cold crystal's Fermi level. A whole at.% would shift and blur the bands, and may add far less, as it may at room temperature.", "r²SCAN": 202.0, "PBEsol": 183.0, "RPBE": 192.0, "LAK": 204.0}], "agreement": {"margin": 0.1, "PBEsol against r²SCAN": {"on_each_member's_sign": {"agree": 14, "disagree": 0}, "on_each_pair's_order": {"agree": 87, "disagree": 3, "too_close_to_tell": 1}, "mean_difference": -2.13, "mean_absolute_difference_as_percent_of_the_mean_size": 10.1, "mean_absolute_difference_in_changes_between_members_as_percent_of_their_mean_size": 24.5}, "RPBE against r²SCAN": {"on_each_member's_sign": {"agree": 14, "disagree": 0}, "on_each_pair's_order": {"agree": 87, "disagree": 3, "too_close_to_tell": 1}, "mean_difference": 1.4, "mean_absolute_difference_as_percent_of_the_mean_size": 8.4, "mean_absolute_difference_in_changes_between_members_as_percent_of_their_mean_size": 23.8}, "LAK against r²SCAN": {"on_each_member's_sign": {"agree": 13, "disagree": 0}, "on_each_pair's_order": {"agree": 76, "disagree": 0, "too_close_to_tell": 2}, "mean_difference": 1.52, "mean_absolute_difference_as_percent_of_the_mean_size": 1.6, "mean_absolute_difference_in_changes_between_members_as_percent_of_their_mean_size": 2.7}}}]}